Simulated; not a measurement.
{"formula": "CsIn2CrCl6", "space_group": "Pmn2_1", "property": "electric field gradients and quadrupole couplings", "method": {"name": "r²SCAN+U+rVV10 (U = 1 eV on Cr)", "program": "dft", "known_error": "In our tests on 74 crystals, none a known magnet or with a U, 83 quadrupole couplings lay typically 10% from the measured ones, but small ones can be far off, and in four salts with nearly degenerate d orbitals Fe's Mössbauer splittings were mostly 1.6 to 3 times too large."}, "notes": ["The gradients are for atoms at rest. Vzz is the tensor's principal value of largest size. A coupling is the size of eQVzz/h, for the isotope's tabulated quadrupole moment Q (Stone, IAEA, INDC(NDS)-0833, 2021). A site's number counts its element's sites in the structure's order.", "Spin–orbit coupling is left out, which can move the gradients at and beside In. In our tests it moved some heavy elements' by next to nothing, and Bi's in Bi₂Se₃ by over half.", "The gradients are those of the magnetic state, whose order, uneven filling of the orbitals or slight distortion can give a site a gradient or an asymmetry that the structure's symmetry forbids. Where it makes a site's atoms differ, the largest is given. An NQR line leaves out the hyperfine field of that order, which would split it.", "The remaining notes are on the crystal's structure and ground state.", "In our tests on five chlorides and bromides, the gap in r²SCAN with a U was up to 1.5 eV too narrow.", "r²SCAN+U+rVV10 can choose the wrong magnetic order, or give one to a crystal that really has none."], "values": {"sites": {"Cs": {"Vzz_1e21_V_per_m2": 8.73, "asymmetry": 0.26, "isotope": "133Cs", "quadrupole_coupling_size_MHz": 0.724, "highest_NQR_line_MHz": 0.154}, "In": {"Vzz_1e21_V_per_m2": 3.48, "asymmetry": 0.51, "isotope": "115In", "quadrupole_coupling_size_MHz": 64.9, "highest_NQR_line_MHz": 10.6}, "Cr": {"Vzz_1e21_V_per_m2": 1.89, "asymmetry": 0.07, "isotope": "53Cr", "quadrupole_coupling_size_MHz": 6.84, "highest_NQR_line_MHz": 3.42}, "Cl1": {"Vzz_1e21_V_per_m2": 8.86, "asymmetry": 0.46, "Vzz_axis": "towards a neighbouring Cr", "isotope": "35Cl", "quadrupole_coupling_size_MHz": 17.5, "highest_NQR_line_MHz": 9.05}, "Cl2": {"Vzz_1e21_V_per_m2": 8.75, "asymmetry": 0.42, "Vzz_axis": "towards a neighbouring Cr", "isotope": "35Cl", "quadrupole_coupling_size_MHz": 17.3, "highest_NQR_line_MHz": 8.89}, "Cl3": {"Vzz_1e21_V_per_m2": 10.2, "asymmetry": 0.49, "Vzz_axis": "towards a neighbouring Cr", "isotope": "35Cl", "quadrupole_coupling_size_MHz": 20.1, "highest_NQR_line_MHz": 10.4}, "Cl4": {"Vzz_1e21_V_per_m2": 9.85, "asymmetry": 0.42, "Vzz_axis": "towards a neighbouring Cr", "isotope": "35Cl", "quadrupole_coupling_size_MHz": 19.5, "highest_NQR_line_MHz": 10.0}}}, "structure": {"cell": {"a": 9.502, "b": 6.722, "c": 8.924}, "sites": [["Cs", "2a", 0, 0.2011, 0], ["In", "4b", 0.2476, 0.7242, 0.0181], ["Cr", "2a", 0, 0.7721, 0.5262], ["Cl", "2a", 0, 0.0778, 0.3903], ["Cl", "2a", 0, 0.4662, 0.6615], ["Cl", "4b", 0.1726, 0.6437, 0.3633], ["Cl", "4b", 0.1743, 0.8986, 0.687]], "relaxed_in": "r²SCAN+U+rVV10 (U = 1 eV on Cr)", "starting_structure": "a calculated one from the Alexandria database"}, "ground_state": {"method": "r²SCAN+U+rVV10", "program": "dft", "energy_above_hull_meV_per_atom": 54, "magnetic_order": "antiferromagnetic"}, "notes_on_the_results": {"notes": ["By Löwdin's projections, Cl1's p orbital along the axis of Vzz holds 1.72 electrons, and the two across it 1.84 each on average; Cl3's p orbital along the axis of Vzz holds 1.71 electrons, and the two across it 1.86 each on average; Cl4's p orbital along the axis of Vzz holds 1.71 electrons, and the two across it 1.86 each on average. These counts move charge from anions to cations, so they compare only between sites with like neighbours, and to about 0.03 electron. In our tests an imbalance of under 0.2 electron followed the gradient poorly.", "The remaining notes are on the crystal's structure and ground state.", "The crystal's relaxation began in space group P2_1/c with 20 atoms in the primitive cell, and didn't keep that symmetry."]}, "run_times": {"this_property": ["r²SCAN+U+rVV10 single point with electric field gradients (40 atoms, 48 k-points, spin-polarised): 3.1 min on 16 vCPUs (Intel Xeon).", "r²SCAN+U+rVV10 single point (40 atoms, 48 k-points, spin-polarised): 73 s on 16 vCPUs (AMD EPYC).", "Together these used 70 vCPU-minutes."]}}